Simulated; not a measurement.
{"formula": "BaCu2SnS4", "space_group": "P3_121", "property": "point defect", "of": {"defect": "Ba on Cu's site"}, "method": {"name": "HSE06 supercell at one k-point, with the atoms held where r²SCAN left them after a search in PBEsol, and corrected for its size", "program": "VASP 6.6.1, with our DFT code for the band gap and the permittivities, and pydefect 0.10.1 for the correction"}, "notes": ["Charges from +1 to −1 were calculated, in a supercell of 72 atoms whose images lie 11.1 Å apart. There, at one mean-value k-point, away from Γ, VASP relaxed twelve defect structures with PBEsol, and then, with r²SCAN, the best at each charge that the defect held. A relaxation stops, often at its first step in the second functional, once it is predicted to gain under 4 meV more in the first or 8 meV in the second, and that gain is counted. One that runs out of steps may have up to 50 meV left. The size correction (after Kumagai and Oba) uses a static permittivity of 11.2 to 11.8 by axis.", "The remaining notes are on the crystal's structure and ground state.", "r²SCAN puts Cu's and Ag's filled d levels too high, so such a compound's gap is typically 0.6 to 1.1 eV too narrow, and can close."], "structure": {"cell": {"a": 6.389, "c": 15.718}, "sites": [["Ba", "3a", 0.4261, 0, "1/3"], ["Cu", "6c", 0.0635, 0.4321, 0.4214], ["Sn", "3b", 0.2945, 0, "5/6"], ["S", "6c", 0.0601, 0.5582, 0.0469], ["S", "6c", 0.1124, 0.7653, 0.502]], "relaxed_in": "r²SCAN", "starting_structure": "a calculated one from the Materials Project"}, "values": {"host_band_gap_eV": 1.6, "stable_charges": [1, -1], "transition_levels": [{"charges": "+1/-1", "above_valence_band_eV": 1.28, "below_conduction_band_eV": 0.32}]}, "ground_state": {"method": "r²SCAN", "program": "our DFT code", "energy_above_hull_meV_per_atom": 0, "magnetic_order": "none"}, "notes_on_the_results": {"notes": ["VASP then ran HSE06 on three of the defect's structures and on the perfect cell, with the atoms held. Those are the states that were stable in r²SCAN or might become so, and the hybrid hasn't tested any other charge. The valence-band top is the perfect cell's highest level, moved by r²SCAN's step from its k-point to the true top, and the gap of 1.6 eV is HSE06's by our DFT code. These values leave out spin–orbit coupling, which narrows the ground state's gap by 0.02 eV.", "As the Fermi level rises through the gap, the defect's charge goes from +1 to −1. (+1/−1) lies 1.28 eV above the valence-band top and 0.32 eV below the conduction-band bottom. It takes more than one electron at once (negative U), and there the charge 0 lies 0.28 eV higher.", "Counting from the valence-band top, the study from r²SCAN's energies, in the same gap, has (+1/−1) at 1.24 eV.", "At a charge of +1, it has 8 S at 3.02 to 3.58 Å, 1 Cu at 3.40 Å, 2 Sn at 3.45 Å and 1 Ba at 3.48 Å, where Cu had 4 S at 2.31 to 2.37 Å (of which 1 S is now 4.69 Å away), and lies 2.4 Å off the site. At a charge of −1, it has 6 S at 2.98 to 3.25 Å and 1 Cu at 3.58 Å, where Cu had 4 S at 2.31 to 2.37 Å, and lies 1.4 Å off the site, and one S atom has moved 1.7 Å away from the defect's site.", "At a charge of +1 it has moved so far that it is really an interstitial beside a vacancy. This Ba has its usual valence at a charge of +1, so at −1 the last electrons may be trapped on the host's atoms beside it. Only the nearest neighbours are listed, so longer bonds may be left out."], "on_the_method": {"known_error": "This sort of defect wasn't checked systematically, but donors' levels deeper than 0.1 eV were 0.3 eV from measured ones on average, and anion vacancies' 0.5 eV."}}, "run_times": {"this_property": ["Our DFT code, HSE06 single point with band energies (24 atoms, 36 k-points, bands at 1 k-point): 5.0 min on 16 vCPUs (AMD EPYC).", "Our DFT code, r²SCAN single point with band energies (24 atoms, 50 k-points, bands at 4 k-points): 34 s on 4 vCPUs (AMD EPYC).", "Our DFT code, r²SCAN DFPT Γ-point phonons, permittivity and Born charges with their ground state (24 atoms, 72 k-points, further k-points of its own for the field's response): 6.9 min on 16 vCPUs (Intel Xeon 6975P-C).", "pydefect, finite-size charge corrections, 24 runs: 2 to 4 s each on 4 vCPUs (AMD EPYC), summing to 71 s.", "Its runs, timed or not, include those on the perfect crystal, and the semilocal search for the defect's structures."]}}